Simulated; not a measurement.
{"formula": "Hf3Mn2In", "space_group": "P4/mmm", "property": "electric field gradients and quadrupole couplings", "method": {"name": "r²SCAN", "program": "dft", "known_error": "In our tests on 74 crystals, 83 quadrupole couplings of various elements lay typically 10% from the measured ones, and within 25% four times in five, though small ones can be far off."}, "notes": ["The gradients are for atoms at rest. Vzz is the tensor's principal value of largest size. A coupling is the size of eQVzz/h, for the isotope's tabulated quadrupole moment Q (Stone, IAEA, INDC(NDS)-0833, 2021). A site's number counts its element's sites in the structure's order.", "Spin–orbit coupling is left out, which can move the gradients at and beside Hf and In. In our tests it moved some heavy elements' by next to nothing, and Bi's in Bi₂Se₃ by over half."], "caution": "Some of these results are doubtful; see the notes after them.", "values": {"sites": {"Hf1": {"Vzz_1e21_V_per_m2": -9.73, "asymmetry": 0.0, "isotope": "177Hf", "quadrupole_coupling_size_MHz": 793, "highest_NQR_line_MHz": 170}, "Hf2": {"Vzz_1e21_V_per_m2": 15.4, "asymmetry": 0.0, "isotope": "177Hf", "quadrupole_coupling_size_MHz": 1255, "highest_NQR_line_MHz": 269}, "Mn": {"Vzz_1e21_V_per_m2": 3.05, "asymmetry": 0.0, "isotope": "55Mn", "quadrupole_coupling_size_MHz": 24.3, "highest_NQR_line_MHz": 7.29}, "In": {"Vzz_1e21_V_per_m2": -1.77, "asymmetry": 0.0, "Vzz_axis": "along c (towards a neighbouring Mn)", "isotope": "115In", "quadrupole_coupling_size_MHz": 33.0, "highest_NQR_line_MHz": 5.51}}}, "structure": {"cell": {"a": 3.226, "c": 10.176}, "sites": [["Hf", "1a", 0, 0, 0], ["Hf", "2g", 0, 0, 0.2971], ["Mn", "2h", 0.5, 0.5, 0.1616], ["In", "1d", 0.5, 0.5, 0.5]], "relaxed_in": "r²SCAN", "starting_structure": "a calculated one from the Alexandria database"}, "ground_state": {"method": "r²SCAN", "program": "dft", "energy_above_hull_meV_per_atom": 107, "magnetic_order": "none"}, "notes_on_the_results": {"notes": ["By Löwdin's projections, In's p orbital along the axis of Vzz holds 0.90 electrons, and the two across it 0.81 each on average. These counts move charge from anions to cations, so they compare only between sites with like neighbours, and to about 0.03 electron. In our tests an imbalance of under 0.2 electron followed the gradient poorly.", "At Hf1, Hf2 and Mn, a coarser mesh of k-points may change the gradient by up to a quarter, or by 0.04 × 10²¹ V/m² where it is small."]}, "run_times": {"this_property": ["r²SCAN single point with electric field gradients (6 atoms, 3,888 k-points): 13 s on 16 vCPUs (AMD EPYC).", "r²SCAN single point with electric field gradients (6 atoms, 1,800 k-points): 32 s on 4 vCPUs (AMD EPYC).", "r²SCAN single point (6 atoms, 864 k-points): 22 s on 4 vCPUs (AMD EPYC).", "Together these used 7.1 vCPU-minutes."]}}